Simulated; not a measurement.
{"formula": "Mg2Pd2Au", "space_group": "Cmc2_1", "property": "orbital make-up of the electronic states", "method": {"name": "r²SCAN, with Löwdin's projections of the states", "program": "our DFT code", "known_error": "In our tests on 61 crystals, our DFT code and VASP agreed within 0.05 eV on a centre and 1 point on a share nine times in ten, but another choice of orbitals often changes a share by 10 to 60% of itself, and typically moves a centre by 0.1 eV, or by 0.3 for an early metal's d and 0.7 for a metal's p."}, "notes": ["Our DFT code projects the states on free atoms' orbitals, made orthogonal by Löwdin's method, and our own script averages over energy, so counts and shares are approximate.", "A shell's centre is the mean energy of the middle 80% of its filled states, over all its element's atoms, and its marks are the means around their 10% and 90% points. Its count includes its share of the bonds, so a formally empty shell has one too.", "Energies are from the Fermi level, and states are counted down to −12 eV. A shell may have gaps between its marks, so its centre is a mean and needn't be a level. Weight in a distant band can pull a mark far out, and the centre too.", "Densities of states are of both spins, and are converged to about 5%, except beside narrow peaks and in dips. Those at the Fermi level are averaged over about 0.1 eV, so beside a steep edge they take in its tail.", "These states are calculated without spin–orbit coupling, which would split Au 5d."], "caution": "Some of these results are doubtful; see the notes after them.", "values": {"filled_shells": {"Pd 4d": {"electrons_per_atom": 9.6, "centre_eV": -2.83, "lower_mark_eV": -4.7, "upper_mark_eV": -1.5}, "Au 5d": {"electrons_per_atom": 9.8, "centre_eV": -4.98, "lower_mark_eV": -5.7, "upper_mark_eV": -2.8}}, "states_at_the_fermi_level_per_eV_per_atom": 0.26, "mean_states_per_eV_per_atom_in_ranges_from_the_fermi_level": {"−1.5 to 0 eV": 0.42, "−0.3 to 0 eV": 0.28, "0 to 0.3 eV": 0.26, "0 to 1.5 eV": 0.29}, "shares_at_the_fermi_level_percent": {"Pd 4d": 24, "Au 5d": 3, "the rest": 73}, "states_at_the_fermi_level_per_eV_per_atom_of_its_element": {"Pd 4d": 0.15, "Au 5d": 0.043}}, "structure": {"cell": {"a": 4.269, "b": 13.875, "c": 5.501}, "sites": [["Mg", "4a", 0, 0.0832, 0], ["Mg", "4a", 0, 0.2968, 0.2034], ["Pd", "4a", 0, 0.3137, 0.6907], ["Pd", "4a", 0, 0.4895, 0.266], ["Au", "4a", 0, 0.1144, 0.491]], "relaxed_in": "r²SCAN", "starting_structure": "a calculated one from the Alexandria database"}, "ground_state": {"method": "r²SCAN", "program": "our DFT code", "energy_above_hull_meV_per_atom": 58, "magnetic_order": "none"}, "notes_on_the_results": {"notes": ["Within 1.5 eV of the Fermi level the density of states, per eV and atom and averaged over about 0.1 eV, is highest (1.11) at the lower end of that range. Within 1.5 eV of the Fermi level it is lowest (0.24) at +0.05 eV.", "The rest of the states lies in shells that aren't named, such as most elements' outer s, or in no orbital, as between the atoms. At the Fermi level it is so large that the named shells are a poor description. Most metals' empty p shells aren't projected on, so their neighbours' counts and shares take in part of that weight."]}, "run_times": {"this_property": ["Our DFT code, r²SCAN single point with density of states (10 atoms, 567 k-points, 3,072-point k-mesh for the density of states): 71 s on 16 vCPUs (AMD EPYC)."]}}